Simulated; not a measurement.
{"material": "amorphous Ge₃₁Ga₁₁Se₄₈Te₁₀", "family": "selector and phase-change alloys", "design": {"base": "Se", "second": "Te", "second_percent": 10, "third": "Ge", "third_percent": 31, "fourth": "Ga", "fourth_percent": 11}, "nominal_atomic_percent": {"Ga": 11.0, "Ge": 31.0, "Se": 48.0, "Te": 10.0}, "method": "One cell of this glass, which learned potentials quenched from the melt and DFT then relaxed. One cell's values scatter about the glass's. The melts were cooled under a load, which was chosen to bring six trial glasses near their measured densities. So fast a quench leaves more disorder than a real glass has, and the composition may really crystallise or unmix. VASP then calculated the cells in r²SCAN+rVV10 at one k-point, without spin. A cell counts as relaxed if no force is over 0.15 eV/Å. A learned potential proposes how the ions follow a strain or a field, and directions in which it slides are pinned. That can leave one cell's modulus a fifth too high. The moduli are Voigt's averages, an upper bound. Neighbours are counted within 0.4 Å of the sum of their covalent radii but not across four-membered rings, and their means are over the atoms. The mean bond length averages each kind of bond's median. The formation energy is from the elements' crystals and molecules, whose runs had their own cutoff and k-meshes, with no correction. The electrons' responses are plain r²SCAN's. The spectrum is of independent electrons on a finer mesh, with the empty bands raised by HSE06's shift. Tauc's line is fitted where α is 100,000 to 400,000 per cm. The index is at 1550 nm, from that spectrum alone. The index leaves out the defects' absorption, below the Tauc gap or under 0.25 eV in r²SCAN. A nearly gapless cell's index can be a fifth from the others'.", "check_against_measurements": {"summary": "Against measurements on chalcogenide films and glasses, this method's mean error, and its root-mean-square error in a change, were: density 3% low and 4% (32 cases, and 1 with no value); Young's modulus 14% low and 20% (32 cases); index 7% high and 11% (18 cases); dielectric constant κ 4% high and 24% (8 cases, and 2 with no value); Tauc gap 22% low and 29% (27 cases). Over amorphous materials of all sorts, they were 1% high and 2% for 50 bond lengths, and 1% high and 13% for 53 coordination numbers. Between like materials the Tauc gap did no better than predicting no change. There were too few cases to judge dielectric constant κ. No formation energy or thermal conductivity was compared.", "properties": {"density": {"bar": "met", "least_change_taken_as_resolved": "10%"}, "Young's modulus": {"bar": "missed, with an error in a change of 20%, against a bar of 13% and 44% for predicting no change", "least_change_taken_as_resolved": "22%"}, "refractive index": {"bar": "missed, with an error in a change of 11%, against a bar of 3.5% and 22% for predicting no change", "least_change_taken_as_resolved": "13%"}, "mean bond length": {"bar": "missed, with an error in a change of 2.7% among films, against a bar of 2% and 22% for predicting no change", "least_change_taken_as_resolved": "4%"}, "mean coordination number": {"bar": "missed, with an error in a change of 13% (15% among films), against a bar of 10% and 69% for predicting no change", "least_change_taken_as_resolved": "17%"}}, "failed": {"Tauc gap, between like materials": "an error in a change of 29%, against a bar of 9% and 24% for predicting no change"}}, "atoms_in_the_cell": {"Ga": 10, "Ge": 30, "Se": 47, "Te": 10}, "density_g_per_cm3": 4.709, "youngs_modulus_gpa": 26.438, "mean_coordination": 2.928, "mean_bond_length_angstrom": 2.473, "formation_energy_ev_per_atom": -0.251, "static_dielectric_constant": 14.155, "refractive_index": 2.957, "tauc_gap_ev": 1.148, "bulk_modulus_gpa": 18.378, "shear_modulus_gpa": 10.489, "electronic_dielectric_constant": 8.104, "hse06_gap_between_levels_at_gamma_ev": 1.321, "failures": [], "structure_from_the_learned_potential": {"cubic_cell_side_angstrom": 14.015, "positions_angstrom": {"Ga": [[0.483, 8.228, 0.345], [1.708, 6.729, 11.848], [11.664, 11.375, 6.724], [12.541, 7.634, 11.194], [9.735, 5.056, 11.01], [5.901, 10.459, 8.656], [5.574, 3.995, 2.032], [13.381, 8.604, 6.293], [2.22, 2.134, 0.876], [8.309, 10.383, 1.481]], "Ge": [[9.247, 9.137, 7.485], [9.352, 7.333, 3.346], [5.001, 0.333, 7.951], [3.276, 10.165, 12.706], [11.222, 0.918, 7.684], [10.953, 0.709, 1.437], [0.227, 3.57, 6.976], [7.189, 3.016, 9.495], [6.077, 9.497, 4.941], [13.798, 2.536, 13.123], [8.803, 7.449, 13.314], [11.281, 0.097, 4.344], [3.109, 11.314, 2.547], [9.608, 7.986, 9.685], [5.806, 10.626, 12.648], [1.525, 8.922, 3.677], [9.12, 3.979, 0.731], [3.192, 4.156, 4.737], [3.665, 0.709, 3.213], [3.639, 10.932, 6.242], [10.392, 8.129, 5.461], [2.565, 12.139, 9.092], [9.735, 3.568, 4.733], [6.608, 5.175, 5.26], [1.258, 3.921, 9.94], [0.586, 13.183, 0.447], [8.393, 12.619, 0.092], [6.806, 13.651, 10.967], [1.032, 10.29, 11.606], [8.809, 1.971, 12.577]], "Se": [[4.493, 5.304, 6.386], [3.524, 9.906, 8.813], [3.573, 5.161, 2.642], [9.273, 13.546, 11.972], [1.339, 0.566, 2.589], [1.708, 8.264, 5.896], [11.913, 2.091, 3.103], [0.94, 11.255, 3.469], [2.91, 7.944, 13.639], [12.097, 6.603, 5.993], [11.36, 6.254, 9.54], [2.92, 12.077, 0.235], [6.883, 8.606, 7.318], [4.614, 1.763, 1.224], [4.774, 12.656, 3.565], [2.962, 4.802, 11.314], [12.799, 13.492, 6.096], [0.559, 12.225, 10.416], [3.722, 9.06, 2.701], [11.885, 3.17, 6.774], [1.618, 0.966, 12.816], [10.517, 5.398, 13.254], [6.536, 9.131, 0.305], [0.831, 4.197, 4.764], [11.861, 1.099, 13.284], [0.746, 8.301, 10.197], [2.013, 12.718, 6.919], [13.62, 10.292, 13.508], [0.692, 5.529, 8.295], [8.55, 0.624, 1.443], [9.62, 2.8, 10.236], [7.412, 0.681, 8.619], [0.694, 3.924, 0.798], [7.18, 10.487, 10.681], [4.02, 13.606, 10.207], [13.595, 6.406, 13.009], [12.81, 9.911, 8.195], [6.967, 3.254, 3.895], [10.345, 5.282, 2.782], [10.065, 8.651, 1.427], [6.021, 12.797, 13.64], [13.178, 3.492, 11.062], [5.837, 12.167, 6.987], [3.862, 1.892, 5.209], [9.402, 11.485, 7.539], [0.093, 7.469, 2.521], [11.494, 12.632, 2.429]], "Te": [[8.099, 11.025, 3.969], [10.654, 9.367, 11.67], [9.21, 0.605, 5.775], [8.655, 5.223, 6.75], [1.676, 1.894, 8.381], [11.935, 10.031, 4.475], [6.725, 7.194, 3.482], [6.139, 2.112, 11.928], [7.609, 6.544, 10.563], [6.795, 5.177, 0.086]]}}, "structure_relaxed_by_dft": {"cubic_cell_side_angstrom": 14.049, "positions_angstrom": {"Ga": [[0.594, 8.234, 0.376], [1.646, 6.538, 12.02], [11.742, 11.385, 6.734], [12.623, 7.641, 11.292], [9.715, 5.106, 11.027], [5.961, 10.492, 8.668], [5.521, 3.973, 2.045], [13.453, 8.64, 6.299], [2.147, 2.079, 0.921], [8.328, 10.481, 1.452]], "Ge": [[9.317, 9.195, 7.483], [9.35, 7.41, 3.344], [5.084, 0.346, 7.938], [3.751, 9.1, 11.752], [11.336, 0.897, 7.768], [10.926, 0.774, 1.477], [0.203, 3.533, 7.002], [7.131, 3.024, 9.481], [6.101, 9.556, 4.94], [13.771, 2.555, 13.185], [8.893, 7.607, 13.29], [11.241, 0.12, 4.428], [3.102, 11.472, 2.401], [9.654, 8.039, 9.691], [5.623, 10.619, 12.647], [1.587, 9.022, 3.672], [9.049, 3.897, 0.658], [3.211, 4.184, 4.805], [3.619, 0.757, 3.335], [3.698, 11.069, 6.13], [10.434, 8.143, 5.471], [2.641, 12.148, 9.076], [9.626, 3.676, 4.578], [6.592, 5.296, 5.262], [1.175, 3.868, 9.972], [0.619, 13.121, 0.645], [8.358, 12.718, 0.122], [6.824, 13.574, 11.03], [1.454, 10.182, 11.728], [8.643, 2.06, 12.625]], "Se": [[4.502, 5.373, 6.452], [3.576, 9.933, 8.657], [3.57, 5.2, 2.712], [9.295, 13.659, 12.105], [1.301, 0.698, 2.799], [1.77, 8.383, 5.907], [11.932, 2.103, 3.163], [0.971, 11.358, 3.457], [2.932, 7.715, 13.718], [12.175, 6.633, 5.98], [11.393, 6.293, 9.615], [2.906, 12.31, 0.233], [6.94, 8.661, 7.281], [4.548, 1.747, 1.301], [4.718, 12.73, 3.657], [2.888, 4.623, 11.375], [12.851, 13.536, 6.121], [0.733, 12.052, 10.476], [3.744, 9.206, 2.619], [11.923, 3.136, 6.799], [1.496, 0.93, 12.919], [10.419, 5.451, 13.289], [6.567, 9.245, 0.321], [0.848, 4.18, 4.804], [11.737, 1.265, 13.329], [0.783, 8.159, 10.325], [2.08, 12.833, 6.918], [13.882, 10.3, 13.497], [0.649, 5.485, 8.31], [8.499, 0.708, 1.501], [9.557, 2.824, 10.323], [7.484, 0.695, 8.649], [0.698, 3.939, 0.799], [7.196, 10.562, 10.711], [4.088, 13.624, 10.202], [13.524, 6.406, 13.171], [12.841, 9.905, 8.232], [6.927, 3.317, 3.954], [10.365, 5.366, 2.81], [10.094, 8.724, 1.412], [5.997, 12.86, 13.592], [13.128, 3.471, 11.099], [5.918, 12.207, 6.974], [3.956, 1.953, 5.317], [9.452, 11.553, 7.452], [0.156, 7.53, 2.583], [11.432, 12.716, 2.467]], "Te": [[8.158, 11.045, 3.978], [10.711, 9.385, 11.736], [9.206, 0.602, 5.982], [8.713, 5.315, 6.675], [1.621, 1.838, 8.421], [11.993, 10.058, 4.461], [6.695, 7.252, 3.433], [6.028, 2.085, 11.889], [7.612, 6.601, 10.497], [6.733, 5.125, 0.105]]}}, "run_times": ["melt and quench on a learned NEP in LAMMPS, and an anneal on PET-MAD-S 1.6, 6 runs (97 to 103 atoms): 1,132 to 1,265 s each on 4 vCPUs (AMD EPYC).", "r²SCAN+rVV10 relaxation in VASP, 6 runs (97 to 103 atoms): 318 to 3,402 s each on 16 vCPUs (AMD EPYC, Intel Xeon).", "r²SCAN response to a field in VASP, 4 runs (97 to 103 atoms): 1,130 to 2,226 s each on 16 vCPUs (AMD EPYC, Intel Xeon).", "r²SCAN+rVV10 force constants in VASP, 4 runs (97 to 103 atoms): 380 to 589 s each on 16 vCPUs (AMD EPYC, Intel Xeon).", "r²SCAN+rVV10 elastic constants in VASP, 6 runs (97 to 103 atoms): 612 to 1,165 s each on 16 vCPUs (AMD EPYC, Intel Xeon).", "HSE06 levels in VASP, 4 runs (97 to 103 atoms): 114 to 309 s each on 16 vCPUs (AMD EPYC, Intel Xeon).", "r²SCAN optical spectrum in VASP, 4 runs (97 to 103 atoms): 340 to 457 s each on 16 vCPUs (AMD EPYC, Intel Xeon)."]}